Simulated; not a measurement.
{"formula": "CdPuF6", "space_group": "R-3m", "property": "magnetic ordering temperature, exchange couplings and magnons", "method": {"name": "r²SCAN+U (U = 1 eV on Pu) fit to collinear orders' energies, with a classical Monte Carlo", "program": "The DFT code and UppASD 6.0.2", "known_error": "Our tests had too few crystals with such spins to give its error."}, "notes": ["These values belong to the calculated collinear order, which may well not be the real one, and another order would have others.", "The couplings are from the energies of collinear orders, with the relaxed crystal held. 12 runs were made, in cells of up to 32 atoms. The k-meshes have 12 to 32 points.", "The Curie–Weiss temperature is much rougher than an ordering temperature, and can have the wrong sign where couplings compete.", "With the same couplings, quantum spins S would have mean-field and Curie–Weiss temperatures (S + 1)/S times as large as these classical ones.", "With a U the couplings and magnons may still be too strong. Classical spins order too low, which can hide that in the temperature.", "The remaining notes are on the crystal's structure and ground state.", "An order of f orbitals can distort a crystal far more here than it really does.", "r²SCAN+U can choose the wrong magnetic order, or give one to a crystal that really has none."], "caution": "Some of these results are doubtful; see the notes after them.", "structure": {"cell": {"a": 6.092, "c": 15.66}, "sites": [["Cd", "3a", 0, 0, 0], ["Pu", "3b", 0, 0, 0.5], ["F", "18h", 0.1634, 0.8366, 0.5834]], "relaxed_in": "r²SCAN+U (U = 1 eV on Pu)", "starting_structure": "a calculated one from the Open Quantum Materials Database"}, "values": {"curie_temperature_K": null}, "ground_state": {"method": "r²SCAN+U", "program": "dft", "energy_above_hull_meV_per_atom": 83, "magnetic_order": "ferromagnetic", "kind_of_order_is_decided_in_this_method": false}, "notes_on_the_results": {"notes": ["Because of the f moments of Pu, none of the figures below is given as a value.", "They are fitted to E = −Σ J e·e over pairs of unit vectors, so a positive J favours parallel spins. There are 3 couplings, out to 8.8 Å, which take in those of longer bonds. The fit misses the energies by 0.00 meV per spin, where those energies span 0.25 meV per spin. The spins are Pu 4.0 μB, by the orders' net moments. Spin–orbit coupling is left out, and the functional describes the f moments of Pu badly, so what follows may be far from the truth.", "The chief couplings in meV, each with the first atom's number of such neighbours: Pu–Pu 0.00 (6 at 6.09 Å), +0.04 (6 at 6.29 Å), 0.00 (6 at 8.76 Å).", "All of one atom's couplings add up to: Pu +0.24 meV.", "In the model this order is stable against every small turn, so no spiral, canting or other order lies lower.", "In a classical Monte Carlo (UppASD) it orders at 0.64 K, against 0.94 K in mean field. The Curie–Weiss temperature is +0.94 K for these classical spins.", "Magnons, by UppASD's linear spin-wave theory without anisotropy: their band is 0.25 meV wide, and the stiffness D of ħω = Dq² is 0.50 meV Å², the geometric mean of three principal values that run from 0.28 to 1.7. That is an exchange stiffness A of 0.00 pJ/m.", "The remaining notes are on the crystal's structure and ground state.", "The crystal's relaxation began in space group Fm-3m with 8 atoms in the primitive cell, and didn't keep that symmetry.", "The ground state's moments on plutonium are the spins alone, without the orbital moments that spin–orbit coupling brings. The real moments on plutonium, and their order, may be quite different, or they may vanish.", "The magnetic order is undecided, since the lowest states are too close to rank with confidence.", "The gap depends on the order: in r²SCAN+U and on the same k-points, another state, with opposed spins and no net moment, has a gap that is 0.06 eV wider."]}, "run_times": {"this_property": ["r²SCAN+U single point, 6 runs (16 atoms, spin-polarised): from 66 s (32 k-points) to 97 s (30 k-points) on 4 vCPUs (Intel Xeon), summing to 8.2 min.", "r²SCAN+U single point, 6 runs (32 atoms, spin-polarised): from 21 s (12 k-points) to 72 s (16 k-points) on 16 vCPUs, summing to 4.8 min.", "UppASD, classical Heisenberg Monte Carlo temperature scan with the model's ground state and spin waves (1 spin and 9 couplings per cell, supercells of some thousands of spins): 29 s on 16 vCPUs (Intel Xeon).", "Together these used 2.0 vCPU-hours."]}}